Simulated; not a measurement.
{"formula": "LuNiGe", "space_group": "Pnma", "property": "relaxed structure and formation energy", "method": {"name": "r²SCAN", "program": "dft", "known_error": "On alloys and other crystals with few anions or none in our tests, it missed measured formation enthalpies by 0.05 eV per atom and volumes by 1.5% on average. Its competing phases and elements may have used any of our builds. Put on one zero, their energies agreed within 0.13 meV per atom in nine of ten, but about one magnetic run in fifty ended in another state."}, "notes": ["A learned potential took the relaxation's first steps, and DFT finished it. No distortion of lower symmetry was looked for, except any that an order of spins or orbitals brings, so the crystal may be unstable against one.", "The hull is built from a list of measured and predicted phases of these elements, in the same method. Most of those were relaxed by a learned potential and then loosely by DFT, which in a few left the potential's cell as it was.", "In our tests the cohesive energies of 22 transition metals missed by 0.4 eV per atom on average, and a compound carries its elements' errors in proportion.", "The states at the Fermi level are averaged over about 0.1 eV.", "The formation energy is relative to hcp Lu (ferromagnetic in r²SCAN, unlike the real metal; the moments lower that metal by about 25 meV per Lu atom), ferromagnetic fcc Ni and diamond Ge."], "values": {"formation_energy_eV_per_atom": -0.83, "energy_above_hull_meV_per_atom": 0, "cohesive_energy_eV_per_atom": 5.12, "band_gap_eV": 0.0, "states_at_fermi_level_per_eV_per_atom": 0.45, "unenhanced_sommerfeld_coefficient_mJ_per_K2_per_mol_of_atoms": 1.07, "density_g_per_cm3": 10.22, "volume_Å3_per_atom": 16.6, "magnetic_order": "none", "dimensions_of_bonding": 3, "is_polar": false, "nearest_neighbours_Å": {"Ni–Ge": 2.41, "Lu–Ni": 2.85}, "neighbours": {"Lu": "6 Ni at 2.85 to 3.10 Å, 6 Ge at 2.89 to 3.04 Å and 4 Lu (2 at 3.41 and 2 at 3.61 Å)", "Ni": "4 Ge (2 at 2.41, 1 at 2.47 and 1 at 2.62 Å) and 6 Lu at 2.85 to 3.10 Å", "Ge": "4 Ni (2 at 2.41, 1 at 2.47 and 1 at 2.62 Å) and 6 Lu at 2.89 to 3.04 Å"}, "shortest_distances_of_other_pairs_Å": {"Ni–Ni": 3.49, "Ge–Ge": 3.63}, "lowest_mixture_of_other_formulas": [{"formula": "Lu3Ni2Ge3", "space_group": "Cmcm", "share_of_atoms": 0.8, "formation_energy_eV_per_atom": -0.85, "structure_is_from": "the Materials Project"}, {"formula": "LuNi4Ge", "space_group": "Cmmm", "share_of_atoms": 0.2, "formation_energy_eV_per_atom": -0.481, "structure_is_by_analogy": true}], "energy_above_that_mixture_meV_per_atom": -54}, "structure": {"cell": {"a": 6.711, "b": 4.143, "c": 7.164}, "sites": [["Lu", "4c", 0.0065, 0.25, 0.2066], ["Ni", "4c", 0.3093, 0.25, 0.9197], ["Ge", "4c", 0.1998, 0.25, 0.5903]], "relaxed_in": "r²SCAN", "before_relaxation": {"source": "a calculated one from the Materials Project", "space_group": "Pnma", "cell": {"a": 6.694, "b": 4.145, "c": 7.152}, "sites": [["Lu", "4c", 0.0069, 0.25, 0.2074], ["Ni", "4c", 0.3077, 0.25, 0.9199], ["Ge", "4c", 0.1996, 0.25, 0.59]]}}, "notes_on_the_results": {"notes": ["Learned potentials relaxed some other structures of this formula and put them higher, and DFT didn't calculate them, so one may still be lower. The nearest are in space groups Imm2, P6_3/mmc and Cmcm, and are estimated to lie about 15, 45 and 110 meV per atom higher.", "The relaxed crystal is itself among the listed phases, one from the Materials Project, and the Materials Project or the COD lists a sample in its space group.", "No lower state came from starting with parallel or opposed spins."]}, "run_times": {"relaxation_and_ground_state": ["r²SCAN single point, 8 runs (12 atoms): from 17 s (54 k-points, spin-polarised) to 46 s (168 k-points, spin-polarised, light settings) on 4 vCPUs (AMD EPYC), summing to 3.7 min.", "r²SCAN single point, 4 runs: from 13 s (12 atoms, 168 k-points, spin-polarised, light settings) to 20 s (24 atoms, 90 k-points, spin-polarised, light settings) on 16 vCPUs (AMD EPYC), summing to 64 s.", "r²SCAN relaxation (12 atoms, 180 k-points, 5 steps): 12 s on 16 vCPUs (AMD EPYC).", "r²SCAN single point with band energies (12 atoms, 224 k-points, bands at 219 k-points): 21 s on 16 vCPUs (AMD EPYC).", "Together these used 41 vCPU-minutes."]}}